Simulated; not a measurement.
{"series": "The ions of WHₙF4, in the gas", "what_changes": "the number of H ligands, n", "about": "These values are gathered from the members' own records, and the series may have further members that aren't given here. A pair of members is compared in the methods that have both. The methods disagree on it if two put it in opposite orders, each by more than any stated margin, and it's otherwise too close to tell if one is within that margin. Signs are counted likewise. A percentage is null where the mean size is within the margin. Agreement between methods doesn't show that they're right.", "quantities": [{"quantity": "the vertical ionisation energy, in eV", "methods_and_checks": ["Single points in PySCF, in a triple-zeta basis with diffuse functions (quadruple zeta for CCSD(T)), on ωB97X-D3(BJ) structures, with a shared spin–orbit shift and, unless the value is vertical, zero-point energy. A member may never have been made. The check that follows covers only the members that are marked as within it. On 24 measured vertical ionisation energies of transition metals' compounds (d⁰ and d¹⁰ halides and oxides, metallocenes and two carbonyls), ωB97M-V is off by a mean of 0.22 eV (2.3%), which passes the limit of 5% that was set beforehand, as do its trends."], "members": [{"member": "WF4", "ωB97M-V": 10.1, "PBE0-D3(BJ)": 9.85, "r²SCAN-D4": 9.6, "B2GP-PLYP-D3(BJ)": 9.9, "CCSD(T)": 10.0}, {"member": "WHF4", "ωB97M-V": 9.69, "PBE0-D3(BJ)": 9.56, "r²SCAN-D4": 9.25, "B2GP-PLYP-D3(BJ)": 9.46, "CCSD(T)": 9.52}, {"member": "WH2F4", "ωB97M-V": 11.99, "PBE0-D3(BJ)": 11.78, "r²SCAN-D4": 11.48, "B2GP-PLYP-D3(BJ)": 11.86, "CCSD(T)": 11.98}], "agreement": {"margin": 0.05, "all methods": {"on_each_member's_sign": {"agree": 3, "disagree": 0}, "on_each_pair's_order": {"agree": 3, "disagree": 0}}, "PBE0-D3(BJ) against ωB97M-V": {"on_each_member's_sign": {"agree": 3, "disagree": 0}, "on_each_pair's_order": {"agree": 3, "disagree": 0}, "mean_difference": -0.197, "mean_absolute_difference_as_percent_of_the_mean_size": 1.9, "mean_absolute_difference_in_changes_between_members_as_percent_of_their_mean_size": 5.2}, "r²SCAN-D4 against ωB97M-V": {"on_each_member's_sign": {"agree": 3, "disagree": 0}, "on_each_pair's_order": {"agree": 3, "disagree": 0}, "mean_difference": -0.483, "mean_absolute_difference_as_percent_of_the_mean_size": 4.6, "mean_absolute_difference_in_changes_between_members_as_percent_of_their_mean_size": 3.0}, "B2GP-PLYP-D3(BJ) against ωB97M-V": {"on_each_member's_sign": {"agree": 3, "disagree": 0}, "on_each_pair's_order": {"agree": 3, "disagree": 0}, "mean_difference": -0.187, "mean_absolute_difference_as_percent_of_the_mean_size": 1.8, "mean_absolute_difference_in_changes_between_members_as_percent_of_their_mean_size": 4.3}, "CCSD(T) against ωB97M-V": {"on_each_member's_sign": {"agree": 3, "disagree": 0}, "on_each_pair's_order": {"agree": 3, "disagree": 0}, "mean_difference": -0.0933, "mean_absolute_difference_as_percent_of_the_mean_size": 0.9, "mean_absolute_difference_in_changes_between_members_as_percent_of_their_mean_size": 7.0}}}, {"quantity": "the adiabatic ionisation energy, in eV", "methods_and_checks": ["Single points in PySCF, in a triple-zeta basis with diffuse functions (quadruple zeta for CCSD(T)), on ωB97X-D3(BJ) structures, with a shared spin–orbit shift and, unless the value is vertical, zero-point energy. A member may never have been made. Each ion has the lowest form that any start reached. Other isomers weren't searched for, and may lie lower. The check that follows covers only the members that are marked as within it. On 23 measured adiabatic ionisation energies of transition metals' compounds (small oxides, carbonyls, Cp compounds and three monofluorides), ωB97M-V is off by a mean of 0.22 eV (2.9%), which passes the limit of 5% that was set beforehand, as do its trends."], "members": [{"member": "WF4", "ωB97M-V": 9.06, "PBE0-D3(BJ)": 8.81, "r²SCAN-D4": 8.69, "B2GP-PLYP-D3(BJ)": 8.96, "CCSD(T)": 9.1}, {"member": "WHF4", "ωB97M-V": 9.05, "PBE0-D3(BJ)": 8.88, "r²SCAN-D4": 8.67, "B2GP-PLYP-D3(BJ)": 8.9, "CCSD(T)": 8.98}, {"member": "WH2F4", "note": "WH2F4⁺ has 1 new H–H contact at a bonding distance (0.76 Å). So this value isn't comparable with an intact ion's.", "ωB97M-V": 8.76, "PBE0-D3(BJ)": 8.78, "r²SCAN-D4": 8.83, "B2GP-PLYP-D3(BJ)": 8.74, "CCSD(T)": 8.83}], "agreement": {"margin": 0.05, "all methods": {"on_each_member's_sign": {"agree": 3, "disagree": 0}, "on_each_pair's_order": {"agree": 0, "disagree": 3}}, "PBE0-D3(BJ) against ωB97M-V": {"on_each_member's_sign": {"agree": 3, "disagree": 0}, "on_each_pair's_order": {"agree": 1, "disagree": 0, "too_close_to_tell": 2}, "mean_difference": -0.133, "mean_absolute_difference_as_percent_of_the_mean_size": 1.6, "mean_absolute_difference_in_changes_between_members_as_percent_of_their_mean_size": 90.0}, "r²SCAN-D4 against ωB97M-V": {"on_each_member's_sign": {"agree": 3, "disagree": 0}, "on_each_pair's_order": {"agree": 0, "disagree": 2, "too_close_to_tell": 1}, "mean_difference": -0.227, "mean_absolute_difference_as_percent_of_the_mean_size": 3.1, "mean_absolute_difference_in_changes_between_members_as_percent_of_their_mean_size": 150.0}, "B2GP-PLYP-D3(BJ) against ωB97M-V": {"on_each_member's_sign": {"agree": 3, "disagree": 0}, "on_each_pair's_order": {"agree": 2, "disagree": 0, "too_close_to_tell": 1}, "mean_difference": -0.09, "mean_absolute_difference_as_percent_of_the_mean_size": 1.0, "mean_absolute_difference_in_changes_between_members_as_percent_of_their_mean_size": 43.3}, "CCSD(T) against ωB97M-V": {"on_each_member's_sign": {"agree": 3, "disagree": 0}, "on_each_pair's_order": {"agree": 2, "disagree": 0, "too_close_to_tell": 1}, "mean_difference": 0.0133, "mean_absolute_difference_as_percent_of_the_mean_size": 0.7, "mean_absolute_difference_in_changes_between_members_as_percent_of_their_mean_size": 46.7}}}, {"quantity": "the adiabatic electron affinity, in eV", "methods_and_checks": ["Single points in PySCF, in a triple-zeta basis with diffuse functions (quadruple zeta for CCSD(T)), on ωB97X-D3(BJ) structures, with a shared spin–orbit shift and, unless the value is vertical, zero-point energy. A member may never have been made. Each ion has the lowest form that any start reached. Other isomers weren't searched for, and may lie lower. The check that follows covers only the members that are marked as within it. On 36 measured adiabatic electron affinities of transition metals' compounds (mostly oxides and carbonyls, with only two halides), ωB97M-V is off by a mean of 0.20 eV (9.8%), which passes the limit of 12% that was set beforehand, as do its trends."], "members": [{"member": "WF4", "ωB97M-V": 2.03, "PBE0-D3(BJ)": 1.99, "r²SCAN-D4": 1.92, "B2GP-PLYP-D3(BJ)": 1.99, "CCSD(T)": 2.05}, {"member": "WHF4", "ωB97M-V": 2.37, "PBE0-D3(BJ)": 2.24, "r²SCAN-D4": 2.09, "B2GP-PLYP-D3(BJ)": 2.29, "CCSD(T)": 2.4}, {"member": "WH2F4", "ωB97M-V": 2.65, "PBE0-D3(BJ)": 2.47, "r²SCAN-D4": 2.28, "B2GP-PLYP-D3(BJ)": 2.53, "CCSD(T)": 2.64}], "agreement": {"margin": 0.05, "all methods": {"on_each_member's_sign": {"agree": 3, "disagree": 0}, "on_each_pair's_order": {"agree": 3, "disagree": 0}}, "PBE0-D3(BJ) against ωB97M-V": {"on_each_member's_sign": {"agree": 3, "disagree": 0}, "on_each_pair's_order": {"agree": 3, "disagree": 0}, "mean_difference": -0.117, "mean_absolute_difference_as_percent_of_the_mean_size": 5.0, "mean_absolute_difference_in_changes_between_members_as_percent_of_their_mean_size": 22.6}, "r²SCAN-D4 against ωB97M-V": {"on_each_member's_sign": {"agree": 3, "disagree": 0}, "on_each_pair's_order": {"agree": 3, "disagree": 0}, "mean_difference": -0.253, "mean_absolute_difference_as_percent_of_the_mean_size": 10.8, "mean_absolute_difference_in_changes_between_members_as_percent_of_their_mean_size": 41.9}, "B2GP-PLYP-D3(BJ) against ωB97M-V": {"on_each_member's_sign": {"agree": 3, "disagree": 0}, "on_each_pair's_order": {"agree": 3, "disagree": 0}, "mean_difference": -0.08, "mean_absolute_difference_as_percent_of_the_mean_size": 3.4, "mean_absolute_difference_in_changes_between_members_as_percent_of_their_mean_size": 12.9}, "CCSD(T) against ωB97M-V": {"on_each_member's_sign": {"agree": 3, "disagree": 0}, "on_each_pair's_order": {"agree": 3, "disagree": 0}, "mean_difference": 0.0133, "mean_absolute_difference_as_percent_of_the_mean_size": 0.9, "mean_absolute_difference_in_changes_between_members_as_percent_of_their_mean_size": 6.5}}}, {"quantity": "the peak of the total cross section for ionisation by electrons, in Å²", "methods_and_checks": ["The binary-encounter-Bethe (BEB) model, on PySCF's Hartree–Fock orbitals with its threshold moved to DFT's ionisation energy, or on G₀W₀'s levels from ωB97X-D3(BJ). Both have core potentials beyond Ne. On 1 measured peak cross section of a transition metal's compound, BEB on Hartree–Fock's levels is off by 0.30 Å² (2.0%), but that is too few to judge."], "members": [{"member": "WF4", "BEB on Hartree–Fock's levels": 7.43, "BEB on G₀W₀'s levels": 9.02}, {"member": "WHF4", "BEB on Hartree–Fock's levels": 7.69, "BEB on G₀W₀'s levels": 9.4}, {"member": "WH2F4", "BEB on Hartree–Fock's levels": 8.0, "BEB on G₀W₀'s levels": 9.73}], "agreement": {"BEB on G₀W₀'s levels against BEB on Hartree–Fock's levels": {"on_each_member's_sign": {"agree": 3, "disagree": 0}, "on_each_pair's_order": {"agree": 3, "disagree": 0}, "mean_difference": 1.68, "mean_absolute_difference_as_percent_of_the_mean_size": 21.8, "mean_absolute_difference_in_changes_between_members_as_percent_of_their_mean_size": 24.6}}}, {"quantity": "the mean static electronic polarisability, in Å³", "methods_and_checks": ["ωB97M-V without its VV10 term, in PySCF, with all electrons in x2c-TZVPPall and diffuse functions. The polarisability is the electronic part alone, from the dipole in small static fields. The check that follows covers only the members that are marked as within it. On 16 measured polarisabilities (of hydrides, halides, three metallocenes and OsO4), ωB97M-V is off by a mean of 0.31 Å³ (3.6%), which passes the limit of 6% that was set beforehand, as do its trends."], "members": [{"member": "WF4", "ωB97M-V": 6.34}, {"member": "WHF4", "ωB97M-V": 6.3}, {"member": "WH2F4", "ωB97M-V": 6.78}]}]}